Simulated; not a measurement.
{"film": "amorphous Ga–Zn oxide (Ga:Zn = 1:5)", "defect": "one added O", "series": "Added O atoms in amorphous Ga–Zn oxide (Ga:Zn = 1:5), from site to site", "method": "Plane-wave PAW DFT in our DFT code, at the one k-point (¼, ¼, ¼) and at the film's own fixed lattice. r²SCAN found the structures, with the middle of a smooth cutoff at 330 eV in the searches and then at 540 eV. HSE06, DD-PBE0 and HISS are single points at those structures, at 510 eV. DD-PBE0 has 1/ε∞ = 0.288 of exact exchange, by the film's calculated ε∞, and HISS is a double range-separated hybrid. An even number of electrons was relaxed without spin, and then tested for a lower magnetic state in r²SCAN, but in the hybrids only at a peroxide's saddles with a narrow gap. \"HSE06, relaxed\" is no single point, but has each structure converged again in HSE06. At each charge DFT relaxed starting structures about the site. Where a first round of those gave a form of the wanted sort, with an even number of electrons, a learned potential proposed more. The lowest form of that sort was taken, which needn't be the lowest in the cell. Where hops were searched, it then settled, step by step, into any lower minimum that it reaches with its charge kept, either over less than 0.2 eV or, if that minimum is no hop away, by a way no higher than its lowest hop. The film wasn't annealed about it. At −2 the added O is an oxide ion like the rest, and is taken to be the one that is left over when all O are matched to the perfect film's sites by the least movement. At 0 two O are bonded, as a peroxide. The first starts lay within about 3.5 Å of the chosen O, and were followed wherever they relaxed to. The charge −1, which has one hole within 4.2 Å of the added O, was searched from their forms. A single hole counts as trapped if two atoms have at least 0.45 of its spin in r²SCAN, by Hirshfeld's moments. r²SCAN tends to spread a hole, and to distort the film too little about it. It may find none where a hybrid would, and the hybrids' single points may bind one too weakly. That, or a missed form, would make the correlation energy U too low. So a hole was also relaxed in HSE06 directly, with the metals pushed back from one O near the defect, and the spin set there. It began from r²SCAN's lowest minimum, or from the form with no hole, and r²SCAN's starts may include its result. In \"HSE06, relaxed\", levels and comparisons between sites take the lower of the two forms, unless that hole went over 4.2 Å away. Where it's over 0.1 eV the lower, those comparisons leave out the other methods' values that involve this charge, as a film's means always do. They leave out those values in every method where HSE06's hole didn't stay at the defect, and r²SCAN's lies over 0.2 eV above one that spread or went elsewhere. A formation energy has the Fermi level at the same method's conduction edge, counts O from ½O₂ at rest, and has Kumagai and Oba's correction for a charge's images. A level (q/q′) is the Fermi level at which those charges' lowest forms tie. Unless they say otherwise, levels are counted from the same method's conduction edge in the perfect cell, with its atoms at rest, so a positive one is in the band. The valence edge is that cell's highest filled level, and a level under it means that the holes would rather be in the band. Two charges' forms may lie at different places, and what is calculated from both then includes the energy of that move. The edges are from a 2×2×2 mesh through Γ. Electrons that spread over more than a quarter of the atoms are the band's, and give no value. Atoms' charges and spins, lengths and harmonic wavenumbers are r²SCAN's, the last with all but the defect's own atoms held. A free energy adds the ideal gases, those atoms' modes and an O₂'s spin states, less the chosen O's three modes for each O of the film that those atoms include or replace, and no other change in the film's vibrations or edges. To see whether the glass itself had relaxed, each of r²SCAN's forms was undone and relaxed, which can miss a gain. A form one hop away wasn't, and may include one. It's the end of a hop that was recorded, and others may end lower. In, Ga and Zn count as bonded to O, F or N within 2.65, 2.35 and 2.5 Å, and to Cl within 0.35 more. Two anions are bonded within 2.1 Å, or 2.3 with Cl. A metal's count of O leaves out an added O₂. Its bond to O is broken or made if it passes that length by 0.15 Å on both sides. Coordinates are in Å from the middle of the defect's anions, or from the O that has most of a lone hole, as are a form's distances to the chosen site and to other forms. The film's change leaves out any atom that is added or taken out, with its bonds.", "film's_making": "The film is modelled by 7 cubic, periodic and stoichiometric cells of 150 atoms, with no surface and no hydrogen of their own. A learned potential cooled each from a melt, at 30 K/ps from 1,900 to 700 K, at no pressure. Most compositions were cooled more slowly, but those like this one then tend to crystallise. 1 more of this film's cells was dropped for beginning to crystallise. r²SCAN relaxed the cells to zero pressure, though a cube keeps a shear stress of about 1 GPa, and aged them: it put a vacancy (neutral, and +2) or a proton at each O, or a hydride beside each metal atom, relaxed, undid that and relaxed again, and kept any form that was over 0.04 eV lower with no O–O or metal–metal bond. A wider search can still find lower ones. A sputtered or ALD film isn't made so, and its structure may differ.", "known_errors": "At 30 sites of ten such defects in three compositions, r²SCAN's search was repeated with up to twice the starts and other random shakes. Of their 55 forms, 51 kept their energy within 0.05 eV. The other four differed by 0.3 to 0.5 eV (20 to 35% of r²SCAN's mean gap), two each way, so a search can miss a lower form. In cells four times as large, relaxed again in r²SCAN at the lower cutoff and with no new search, 55 formation energies moved by 0.13 eV, and 39 levels by 0.12 (root mean squares; both about 9% of that gap). Those of charged added O, of two holes and of two trapped electrons moved by up to 0.5. At the same structures, 16 r²SCAN levels differed in VASP by 0.04 eV, and 47 formation energies by 0.08 (root mean squares; 3 and 6% of that gap). From each method's conduction edge, 27 two-electron levels of added O, and of N, F or Cl in an O's place, lay on average 0.60 eV higher in r²SCAN than in the RPA with G₀W₀'s edge, and 0.42 higher in HSE06 (20 and 14% of G₀W₀'s gap). DD-PBE0's and HISS's differed from the RPA's by 2 and 4% of it (root mean squares).", "lab_check": "No energy or level of this defect in an amorphous film was compared with a measurement, so those and their trends with composition are unchecked. We found no sound measured energy of a peroxide of In, Ga or Zn. In crystals, the enthalpies of making Li₂O₂, SrO₂ and BaO₂ from their metals' oxides and O₂ were compared with measured ones, at 298 K and with r²SCAN's harmonic modes. HSE06's were too high by 0.29 eV for each added O (a root mean square; 49% of their size), which misses our bar of 0.2 eV, DD-PBE0's by 49%, HISS's by 41% and r²SCAN's by 27%. HSE06's changes between metals were off by 17% of the measured changes, within our bar of 50%. HSE06's gap of amorphous InGaZnO₄ is 21% under measured ones, and DD-PBE0's and HISS's are 8 to 9% over.", "cell": {"atoms": "Ga12 Zn60 O78", "side_Å": 12.41, "film's_density_g/cm³": 5.27}, "site": "cell 3, site 119, an O that was chosen at random, apart from its cell's others", "cell's_gap_eV": {"r²SCAN": 1.32, "HSE06": 2.51, "DD-PBE0": 3.58, "HISS": 3.39, "HSE06, relaxed": 2.53}, "calculated_static_permittivity_in_the_correction": 11.1, "charges": [{"charge": "0", "starting_structures": "42", "it_is": "a peroxide ion", "bonds": ["O–O at 1.491 Å"], "its_anions": [{"atom": "O", "its_metals_(and_how_many_O_each_has)": "Zn at 1.93 Å (4 O), Zn at 1.95 Å (4 O)", "Bader_charge_e": -0.7}, {"atom": "O", "its_metals_(and_how_many_O_each_has)": "Zn at 1.95 Å (4 O), Ga at 1.98 Å (5 O)", "Bader_charge_e": -0.71}], "from_the_chosen_site_Å": 2.91, "film's_change": {"furthest_move": "O by 0.73 Å", "move_over_0.5_Å": "1 O", "bonds_broken": "1 Zn–O"}, "atoms_within_3.5_Å_xyz": "O -0.36 0.53 -0.38; O 0.36 -0.53 0.38; Zn -2.10 0.23 0.41; Zn -0.06 -0.05 -2.22; Zn 1.97 0.39 0.99; Ga -0.37 -2.34 0.03; O 0.03 -1.98 -1.85; O -1.99 -1.74 0.93; O -1.82 0.75 2.39; O 1.38 1.59 2.29; O 3.02 1.28 -0.50; Ga -0.32 1.85 2.87; O 0.95 -3.21 0.96; O 3.13 -1.18 1.01", "its_own_atoms'_wavenumbers_cm⁻¹": [870, 575, 512, 346, 239, 222], "formation_energy_eV": {"r²SCAN": 0.7, "HSE06": 0.86, "DD-PBE0": 0.84, "HISS": 0.77, "HSE06, relaxed": 0.85}, "to_add_for_a_free_energy_eV": {"against": "0.2 bar of O₂"}}, {"charge": "−1", "starting_structures": "9, of which 7 spread the hole over many atoms", "its_anions": [{"atom": "O", "its_metals_(and_how_many_O_each_has)": "Zn at 1.89 Å (4 O), Zn at 2.04 Å (5 O), Zn at 2.05 Å (4 O), Zn at 2.26 Å (5 O)", "Bader_charge_e": -1.15, "spin": 0.25}], "atoms_with_at_least_0.1_of_the_hole's_spin": [{"atom": "O", "its_metals_(and_how_many_O_each_has)": "Zn at 1.89 Å (4 O), Zn at 2.04 Å (5 O), Zn at 2.05 Å (4 O), Zn at 2.26 Å (5 O)", "Bader_charge_e": -1.15, "spin": 0.25, "is_the_defect's_own_atom": true}, {"atom": "O", "its_metals_(and_how_many_O_each_has)": "Zn at 1.84 Å (4 O), Zn at 1.84 Å (5 O), Zn at 1.93 Å (4 O)", "Bader_charge_e": -1.13, "spin": 0.25, "from_the_first_Å": 2.85, "is_the_defect's_own_atom": false}], "from_the_chosen_site_Å": 2.82, "film's_change": {"furthest_move": "O by 1.44 Å", "move_over_0.5_Å": "2 O and 1 Zn", "bonds_broken": "2 Zn–O", "bonds_made": "1 Zn–O"}, "atoms_within_3.5_Å_xyz": "O 0.00 0.00 0.00; Zn -0.23 1.52 -1.09; Zn 1.93 -0.30 0.58; Zn -1.31 0.93 1.28; Zn 0.30 -1.99 -1.04; Zn -2.19 -1.75 0.02; O 2.04 1.29 1.51; O -1.43 -1.57 -1.90; O 2.54 0.41 -1.24; O 1.84 -2.19 0.23; O -2.67 -0.44 1.29; O -1.97 2.32 0.01; O -0.73 -3.00 0.43; Zn -1.23 -0.10 -3.15; O -0.75 1.34 3.02; O 0.71 3.23 -0.92; Zn 2.00 2.81 0.47", "formation_energy_eV": {"r²SCAN": -0.06, "HSE06": 0.42, "DD-PBE0": 0.0, "HISS": 0.02, "HSE06, relaxed": 0.3}, "of_which_the_images'_correction_in_r²SCAN_eV": 0.13, "the_hole_as_it_relaxed_in_HSE06_directly,_with_that_method's_lengths_and_spins": {"its_anions": [{"atom": "O", "its_metals_(and_how_many_O_each_has)": "Zn at 1.89 Å (4 O), Zn at 2.05 Å (4 O), Zn at 2.06 Å (5 O)", "spin": 0.51}], "atoms_with_at_least_0.1_of_the_hole's_spin": [{"atom": "O", "its_metals_(and_how_many_O_each_has)": "Zn at 1.89 Å (4 O), Zn at 2.05 Å (4 O), Zn at 2.06 Å (5 O)", "spin": 0.51, "is_the_defect's_own_atom": true}, {"atom": "O", "its_metals_(and_how_many_O_each_has)": "Zn at 1.85 Å (4 O), Zn at 1.86 Å (5 O), Zn at 1.95 Å (4 O)", "spin": 0.38, "from_the_first_Å": 2.44, "is_the_defect's_own_atom": false}], "from_the_chosen_site_Å": 2.77, "from_the_other_charges'_forms_Å": {"0": 4.2, "−2": 3.3}, "film's_change": {"furthest_move": "O by 1.34 Å", "move_over_0.5_Å": "2 O", "bonds_broken": "2 Zn–O", "bonds_made": "1 Zn–O"}, "formation_energy_eV": {"HSE06, relaxed": 0.3}, "notes": ["This is from a second start. From the first, which isn't counted, the hole went to an O 5.8 Å away, where it lies 0.08 eV higher."]}}, {"charge": "−2", "starting_structures": "39", "it_is": "an oxide ion", "its_anions": [{"atom": "O", "its_metals_(and_how_many_O_each_has)": "Zn at 1.99 Å (4 O), Zn at 2.03 Å (5 O), Zn at 2.12 Å (4 O), Zn at 2.16 Å (4 O), Zn at 2.29 Å (5 O)", "Bader_charge_e": -1.3}], "from_the_chosen_site_Å": 3.95, "film's_change": {"furthest_move": "O by 1.39 Å", "move_over_0.5_Å": "3 O and 2 Zn", "bonds_broken": "3 Zn–O", "bonds_made": "2 Zn–O"}, "atoms_within_3.5_Å_xyz": "O 0.00 0.00 0.00; Zn 0.19 1.66 -1.08; Zn 1.74 -0.13 1.03; Zn -0.24 -1.86 -0.97; Zn -0.74 0.11 2.02; Zn -2.18 0.02 -0.70; O -1.30 1.15 -2.20; O -2.55 -0.23 1.22; O 0.69 -1.13 2.51; O 1.29 1.79 1.89; O 0.58 -1.26 -2.63; O -2.16 -2.04 -0.55; Zn 2.12 -0.21 -2.29; O 3.08 -0.28 -0.54; O 2.04 1.77 -1.87; O 0.73 -3.32 -0.10; Zn 0.56 -2.91 1.76", "its_own_atoms'_wavenumbers_cm⁻¹": [455, 404, 320], "formation_energy_eV": {"r²SCAN": -0.92, "HSE06": -1.18, "DD-PBE0": -2.14, "HISS": -2.2, "HSE06, relaxed": -1.2}, "of_which_the_images'_correction_in_r²SCAN_eV": 0.44, "to_add_for_a_free_energy_eV": {"against": "0.2 bar of O₂"}}], "between_the_charges'_forms_in_r²SCAN_Å": {"0 and −1": 4.2, "0 and −2": 2.6, "−1 and −2": 3.1}, "levels_from_the_conduction_edge_eV": {"(0/−2)": {"r²SCAN": -0.81, "HSE06": -1.02, "DD-PBE0": -1.49, "HISS": -1.49, "HSE06, relaxed": -1.03}, "(0/−1)": {"r²SCAN": -0.76, "HSE06": -0.44, "DD-PBE0": -0.85, "HISS": -0.75, "HSE06, relaxed": -0.55}, "(−1/−2)": {"r²SCAN": -0.86, "HSE06": -1.6, "DD-PBE0": -2.14, "HISS": -2.22, "HSE06, relaxed": -1.51}}, "those_levels_over_the_valence_edge_eV": {"(0/−2)": {"r²SCAN": 0.51, "HSE06": 1.49, "DD-PBE0": 2.09, "HISS": 1.9, "HSE06, relaxed": 1.5}, "(0/−1)": {"r²SCAN": 0.56, "HSE06": 2.07, "DD-PBE0": 2.73, "HISS": 2.64, "HSE06, relaxed": 1.98}, "(−1/−2)": {"r²SCAN": 0.47, "HSE06": 0.91, "DD-PBE0": 1.45, "HISS": 1.16, "HSE06, relaxed": 1.02}}, "correlation_energy_U,_the_second_electron's_level_less_the_first's_eV": {"r²SCAN": -0.1, "HSE06": -1.16, "DD-PBE0": -1.29, "HISS": -1.47, "HSE06, relaxed": -0.96}, "stablest_of_these_charges_at_the_conduction_edge,_before_any_hop": {"r²SCAN": "−2", "HSE06": "−2", "DD-PBE0": "−2", "HISS": "−2", "HSE06, relaxed": "−2"}, "those_methods_agree_on_it": true, "note_on_the_runs": "A run of rough relaxations has up to four, with the time of all and the steps of the longest.", "run_times": ["rough r²SCAN relaxations of a search, in our DFT code, 36 runs (150 to 151 atoms): 62 to 2,112 s each on 4 vCPUs (AMD EPYC, Intel Xeon).", "relaxations with a learned potential, and not DFT, 2 runs (151 atoms): 4 to 6 s each on one shared H100.", "r²SCAN relaxation and single point, in our DFT code, 5 runs (150 to 151 atoms): 175 to 416 s each on 8 vCPUs (AMD EPYC, Intel Xeon).", "single points in HSE06, DD-PBE0, HISS, with the search for lower states, in our DFT code, 5 runs (150 to 151 atoms): 34 to 129 s each on one H100.", "HSE06 relaxation and single point, in our DFT code, 7 runs (150 to 151 atoms): 21 to 99 s each on one H100.", "r²SCAN force constants by finite differences, in our DFT code, 3 runs (150 to 151 atoms): 185 to 381 s each on 8 vCPUs (AMD EPYC, Intel Xeon).", "the molecule O₂ in each method, in our DFT code (2 atoms): 270 s on 8 vCPUs (AMD EPYC).", "single points in r²SCAN, HSE06, DD-PBE0, HISS, with the search for lower states, in our DFT code (150 atoms): 154 s on one H100.", "single points in HSE06, with the search for lower states, in our DFT code (150 atoms): 33 s on one H100."]}